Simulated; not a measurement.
{"formula": "Y6MoO12", "space_group": "R-3", "property": "point defect", "of": {"defect": "Y on Mo's site"}, "method": {"name": "r²SCAN supercell at one k-point, searched from several starting structures in PBEsol, corrected for its size, and set against HSE06's band edges", "program": "VASP 6.6.1, with our DFT code for the band edges and the permittivity, and pydefect 0.10.1 for the correction", "known_error": "This sort of defect wasn't checked systematically, but donors' levels deeper than 0.1 eV were 0.4 eV from measured ones on average, and anion vacancies' 0.6 eV; formation energies were 0.5 eV off for Schottky and Frenkel pairs, nearly all in halides, and a like calculation of neutral oxygen vacancies was 0.8 eV off."}, "notes": ["Charges from +1 to −3 were calculated, in a supercell of 76 atoms whose images lie 9.8 Å apart. There, at one mean-value k-point, away from Γ, VASP relaxed 20 defect structures with PBEsol, and then, with r²SCAN, the best at each charge that the defect held. A relaxation stops, often at its first step in the second functional, once it is predicted to gain under 4 meV more in the first or 8 meV in the second, and that gain is counted. One that runs out of steps may have up to 50 meV left. The size correction (after Kumagai and Oba) uses a static permittivity of 18 to 32 by axis.", "This Y has no valence electron left to give once the defect's charge is −3, so at −1 the further holes are on the host's atoms. Only the nearest neighbours are listed, so longer bonds may be left out.", "The remaining notes are on the crystal's structure and ground state.", "The gap in r²SCAN is typically 20 to 30% too narrow, by our tests."], "caution": "Some of these results are doubtful; see the notes after them.", "values": {"stable_charges": null, "transition_levels": null, "formation_energy_with_fermi_level_at_valence_band_top_eV": null, "formation_energy_with_fermi_level_in_mid_gap_eV": null}, "structure": {"cell": {"a": 9.75, "c": 9.326}, "sites": [["Y", "18f", 0.0424, 0.2551, 0.6439], ["Mo", "3a", 0, 0, 0], ["O", "18f", 0.032, 0.2235, 0.4003], ["O", "18f", 0.038, 0.1828, 0.8879]], "relaxed_in": "r²SCAN", "starting_structure": "a calculated one from the Materials Cloud three-dimensional crystals database, as copied in the data set Massive Atomic Diversity"}, "ground_state": {"method": "r²SCAN", "program": "our DFT code", "energy_above_hull_meV_per_atom": 0, "magnetic_order": "none"}, "notes_on_the_results": {"notes": ["The band edges are HSE06's, by our DFT code, 3.6 eV apart. Aligned by the mean electrostatic potential, HSE06's valence-band top lies 0.75 eV below r²SCAN's, and its conduction-band bottom 0.26 eV above r²SCAN's, whose gap is 2.64 eV with the supercell's settings. Unless it is said below, a deep level stays put while those edges move, so its depth changes by that edge's shift.", "The defect's levels aren't settled, since at a charge of −2 a run didn't finish or didn't settle.", "The study goes on without counting those runs of the defect, so none of the numbers below is settled. As the Fermi level rises through the gap, the defect's charge goes from 0 to −1, then −2, then −3. (0/−1) isn't settled: at a charge of 0, its hole might trap itself in so polar a crystal, and no distortion that would trap it was calculated. (−1/−2) isn't settled: it comes out 0.90 eV above the valence-band top and 2.74 eV below the conduction-band bottom, but would move towards the trapped hole's level by as much as that one is too deep. The crossing (−1/−3) doesn't depend on that, and lies 1.05 eV above the valence-band top. (−2/−3) lies 1.19 eV above the valence-band top and 2.45 eV below the conduction-band bottom: its hole traps itself on a pair of O that were 2.74 Å apart. That comes from the closed shell's own orbital, counted from the band edge, which avoids the self-interaction that spreads such a carrier. This level moves with that edge, so HSE06's shift is no part of its depth. It isn't known whether the defect can turn positive.", "At a charge of −3, it has 6 O at 2.24 Å, where Mo had 6 O at 1.93 Å. At a charge of −1, it has 6 O at 2.14 to 2.30 Å, where Mo had 6 O at 1.93 Å, and lies 0.3 Å off the site, and 2 O atoms have moved 0.8 to 0.9 Å off their sites, and two O have formed a bond of 1.51 Å. At a charge of −2 the defect has the trapped hole. It is shared by two O, which close from 2.74 to 2.49 Å and hold 36% of its orbital each.", "Formation energy, not settled: 2.14 eV with the Fermi level in mid-gap (5.47 eV or less at the valence-band top and −3.33 eV at the conduction-band bottom), under the conditions of growth that favour the defect most, with chemical potentials, counted from the elements at 0 K, of −8.03 eV for Y and −6.26 eV for Mo, in equilibrium with O₂ gas at 1000 K and 1 bar and solid Y₂O₃ from the Materials Project. Under the conditions that favour it least, it costs 2.17 eV more. Where the energy is below zero, the defect would form until it had moved the Fermi level.", "At a charge of −2 the defect can capture an electron from the conduction-band bottom, which frees 2.45 eV. Its luminescence isn't settled, since its levels aren't, so these numbers are only for information. The atoms then move, by 2.6 amu^½ Å in mass-weighted distance, and give 1.09 eV to phonons, so the emission peaks at 1.36 eV. Of that relaxation, 0.32 eV is the correction for the cell's size, mostly for the ions' polarisation beyond it. The motion and its forces are only those within the cell. By the forces that set off that motion, the phonons' mean energy is 52 meV, and so the Huang–Rhys factor is 21. That makes the band 0.56 eV wide at half its height in the cold, and 0.64 eV at 300 K. The two states' parabolas cross 0.42 eV up, which is the classical barrier to capture without light. Any error in HSE06's gap passes into these energies.", "At a charge of −2 and −3 at least one starting structure didn't settle, or rearranged the whole cell, and is left out.", "These further numbers aren't settled. A state at a charge of 0 isn't counted, since this method can't put a further, loosely held hole on the same footing as the trapped first one. If it is counted, then by r²SCAN's own states, at 0, −1 and −3, without the trapped one, (0/−1) lies 0.12 eV above the valence-band top. A carrier in a wide orbital is counted from its band edge there, and moves with it from r²SCAN to HSE06. The energy of so spread a hole depends on the cell. At its one k-point, the perfect crystal's highest filled level lies 0.05 eV below the valence-band top."]}, "run_times": {"this_property": ["Our DFT code, r²SCAN single point (19 atoms, 54 k-points): 7 s on 4 vCPUs (Intel Xeon 6975P-C).", "Our DFT code, HSE06 single point with band energies (19 atoms, 54 k-points, bands at 5 k-points): 1.8 min on 16 vCPUs (AMD EPYC).", "Our DFT code, r²SCAN single point with band energies (19 atoms, 100 k-points, bands at 4 k-points): 10 s on 4 vCPUs (Intel Xeon Platinum 8488C).", "Our DFT code, r²SCAN DFPT Γ-point phonons, permittivity and Born charges with their ground state (19 atoms, 81 k-points, further k-points of its own for the field's response): 40 s on 16 vCPUs (AMD EPYC).", "pydefect, finite-size charge corrections, 24 runs: 2 to 6 s each on 4 vCPUs, summing to 74 s.", "Its runs, timed or not, include those on the perfect crystal, and any on an element, but not those behind its hull of competing phases."]}}